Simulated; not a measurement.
{"formula": "HfSn", "space_group": "P2_13", "property": "electric field gradients and quadrupole couplings", "method": {"name": "r²SCAN", "program": "dft", "known_error": "In our tests on 74 crystals, 83 quadrupole couplings of various elements lay typically 10% from the measured ones, and within 25% four times in five, though small ones can be far off."}, "notes": ["The gradients are for atoms at rest. Vzz is the tensor's principal value of largest size. A coupling is the size of eQVzz/h, for the isotope's tabulated quadrupole moment Q (Stone, IAEA, INDC(NDS)-0833, 2021).", "Spin–orbit coupling is left out, which can move the gradients at and beside Hf and Sn. In our tests it moved some heavy elements' by next to nothing, and Bi's in Bi₂Se₃ by over half."], "caution": "Some of these results are doubtful; see the notes after them.", "structure": {"cell": {"a": 5.643}, "sites": [["Hf", "4a", 0.107, 0.107, 0.107], ["Sn", "4a", 0.4066, 0.4066, 0.4066]], "relaxed_in": "r²SCAN", "starting_structure": "a measured one from the Crystallography Open Database"}, "values": {"sites": {"Hf": {"Vzz_1e21_V_per_m2": 6.95, "asymmetry": 0.0, "Vzz_axis": "along ⟨111⟩ (towards a neighbouring Sn)", "isotope": "177Hf", "quadrupole_coupling_size_MHz": 566, "highest_NQR_line_MHz": 121}, "Sn": {"Vzz_1e21_V_per_m2": -11.9, "asymmetry": 0.0}}}, "ground_state": {"method": "r²SCAN", "program": "dft", "energy_above_hull_meV_per_atom": 98, "magnetic_order": "none"}, "notes_on_the_results": {"notes": ["Among the atoms of Hf, Vzz lies along 4 different directions.", "At Sn, a coarser mesh of k-points may change the gradient by up to a quarter, or by 0.04 × 10²¹ V/m² where it is small."]}, "run_times": {"this_property": ["r²SCAN single point with electric field gradients (8 atoms, 2,662 k-points): 23 s on 16 vCPUs (AMD EPYC).", "r²SCAN single point with electric field gradients (8 atoms, 1,024 k-points): 33 s on 4 vCPUs (AMD EPYC).", "Together these used 8.3 vCPU-minutes."]}}